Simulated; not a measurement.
{"formula": "CaCO3", "space_group": "P-1", "property": "phonon spectrum", "method": {"name": "harmonic phonons by finite displacements in r²SCAN", "program": "The DFT code for the forces and phonopy 4.13 for the interpolation, with our own scripts for the force constants and sums", "known_error": "In our tests of r²SCAN on insulators without moments, the highest optical frequency at Γ, without any longitudinal shift, was typically 1.3% from the measured one (91 crystals) and the entropy at 298 K 1.2% (62), with nine in ten within about 6 and 4%, but one soft polar mode was 30% too low."}, "notes": ["The force constants are from frozen waves at 8 distinct wavevectors, on a superlattice that is at least 12 Å across.", "The LO–TO splitting is from Born charges and ε∞ found by perturbation theory with r²SCAN.", "The optical frequencies at Γ are without the shift of the longitudinal modes.", "The sums over the modes are given whether or not the crystal survives to each temperature, and leave out anharmonicity and thermal expansion.", "An instability between the calculated wavevectors could be missed, as could a weak one to a uniform strain.", "The Debye temperature is that of a Debye spectrum with the same mean frequency, and can lie far from the usual one, which rests on the sound waves.", "The dispersion's lines are in the reciprocal axes of the conventional cell, and run from Γ up to the wave that doubles the primitive cell. A point with * is interpolated, which is least sure for the lowest branches, and can make a real mode imaginary. At ζ = 0 the longitudinal modes have their shift for that direction.", "Wavevectors q are in the reciprocal axes of the conventional cell.", "The remaining notes are on the crystal's structure and ground state.", "The gap in r²SCAN is typically 20 to 30% too narrow, by our tests."], "values": {"has_imaginary_modes": false, "highest_frequency_cm-1": 1631, "optical_frequencies_at_gamma_cm-1": [90, 92, 106, 110, 122, 128, 130, 146, 155, 157, 161, 168, 182, 196, 199, 203, 212, 215, 225, 233, 240, 249, 255, 261, 263, 276, 284, 284, 299, 302, 306, 310, 321, 677, 681, 682, 683, 723, 730, 731, 732, 854, 857, 858, 860, 1096, 1098, 1102, 1106, 1386, 1399, 1413, 1425, 1498, 1521, 1525, 1538], "highest_longitudinal_frequency_at_gamma_cm-1": 1631, "frequencies_at_zone_boundary_cm-1": {"q = (0, 1/2, 0)": [61, 70, 73, 94, 119, 121, 127, 129, 145, 148, 156, 168, 169, 175, 183, 186, 194, 195, 208, 212, 216, 230, 236, 242, 250, 257, 262, 268, 272, 288, 291, 300, 304, 312, 317, 336, 678, 679, 682, 682, 722, 726, 730, 731, 856, 858, 860, 863, 1097, 1098, 1103, 1105, 1384, 1415, 1424, 1440, 1509, 1512, 1543, 1587], "q = (0, 0, 1/2)": [61, 70, 76, 85, 116, 120, 127, 132, 139, 150, 153, 166, 176, 178, 186, 191, 192, 200, 204, 210, 220, 223, 229, 244, 250, 253, 263, 266, 270, 279, 297, 297, 307, 317, 324, 333, 678, 680, 681, 682, 724, 725, 730, 731, 857, 857, 861, 861, 1096, 1098, 1104, 1105, 1391, 1413, 1433, 1437, 1517, 1525, 1531, 1568], "q = (1/2, 0, 0)": [74, 77, 96, 97, 109, 117, 130, 133, 146, 148, 151, 157, 165, 169, 175, 181, 186, 198, 204, 206, 227, 235, 236, 250, 256, 259, 262, 264, 276, 281, 282, 291, 295, 306, 334, 346, 679, 679, 682, 683, 724, 726, 728, 731, 856, 858, 863, 864, 1096, 1099, 1104, 1106, 1412, 1412, 1423, 1426, 1508, 1508, 1550, 1554], "q = (1/2, 1/2, 0)": [74, 91, 99, 109, 116, 124, 126, 138, 141, 149, 161, 165, 165, 174, 182, 197, 205, 211, 213, 213, 229, 233, 239, 247, 250, 262, 264, 266, 273, 274, 284, 293, 312, 313, 319, 332, 679, 680, 681, 682, 722, 723, 727, 729, 854, 857, 859, 863, 1098, 1099, 1104, 1106, 1386, 1414, 1433, 1435, 1492, 1515, 1548, 1616], "q = (0, 1/2, 1/2)": [81, 103, 118, 125, 128, 130, 138, 141, 146, 157, 159, 165, 166, 176, 185, 191, 204, 206, 207, 215, 220, 231, 231, 235, 246, 251, 265, 277, 279, 280, 284, 286, 305, 311, 323, 331, 678, 678, 681, 682, 724, 724, 726, 727, 856, 857, 862, 863, 1097, 1098, 1103, 1105, 1388, 1399, 1417, 1443, 1531, 1538, 1555, 1563], "q = (1/2, 0, 1/2)": [87, 90, 112, 113, 115, 121, 127, 129, 138, 144, 150, 154, 168, 180, 180, 190, 193, 206, 216, 216, 233, 239, 241, 251, 260, 263, 269, 270, 274, 282, 284, 292, 304, 308, 316, 323, 679, 680, 681, 682, 721, 725, 728, 728, 855, 857, 861, 862, 1097, 1098, 1105, 1106, 1400, 1408, 1424, 1427, 1506, 1527, 1564, 1582], "q = (1/2, 1/2, 1/2)": [100, 101, 103, 119, 124, 133, 136, 140, 151, 159, 159, 165, 171, 174, 180, 190, 196, 212, 215, 224, 227, 233, 233, 244, 254, 266, 270, 273, 277, 286, 287, 290, 311, 316, 324, 333, 677, 679, 680, 682, 722, 722, 725, 725, 855, 856, 858, 860, 1098, 1098, 1104, 1107, 1387, 1410, 1417, 1425, 1502, 1530, 1553, 1613]}, "dispersion_cm-1": {"(ζ, 0, 0)": {"ζ = 0": [0, 0, 0, 92, 93, 106, 110, 122, 130, 133, 147, 155, 158, 161, 168, 188, 196, 199, 213, 214, 225, 230, 240, 242, 249, 255, 261, 265, 279, 284, 289, 302, 304, 306, 321, 384, 677, 681, 682, 683, 723, 730, 731, 732, 857, 858, 860, 864, 1096, 1098, 1103, 1106, 1393, 1413, 1425, 1439, 1499, 1521, 1538, 1539], "ζ = 1/4*": [42, 49, 83, 89, 99, 118, 120, 135, 136, 140, 146, 151, 163, 167, 169, 185, 194, 197, 204, 213, 219, 235, 238, 246, 253, 254, 264, 266, 275, 281, 285, 297, 303, 306, 323, 371, 678, 680, 682, 683, 723, 728, 730, 732, 856, 858, 861, 864, 1096, 1099, 1103, 1106, 1399, 1415, 1424, 1433, 1502, 1516, 1542, 1549], "ζ = 1/2": [74, 77, 96, 97, 109, 117, 130, 133, 146, 148, 151, 157, 165, 169, 175, 181, 186, 198, 204, 206, 227, 235, 236, 250, 256, 259, 262, 264, 276, 281, 282, 291, 295, 306, 334, 346, 679, 679, 682, 683, 724, 726, 728, 731, 856, 858, 863, 864, 1096, 1099, 1104, 1106, 1412, 1412, 1423, 1426, 1508, 1508, 1550, 1554]}, "(0, ζ, 0)": {"ζ = 0": [0, 0, 0, 92, 94, 106, 110, 122, 128, 130, 146, 155, 158, 161, 168, 182, 196, 199, 213, 213, 219, 225, 240, 242, 249, 258, 261, 264, 278, 284, 297, 302, 306, 307, 321, 381, 678, 681, 682, 683, 723, 730, 731, 732, 857, 858, 858, 863, 1096, 1098, 1103, 1106, 1387, 1413, 1423, 1425, 1501, 1521, 1538, 1589], "ζ = 1/4*": [35, 41, 87, 97, 101, 113, 118, 126, 131, 144, 151, 159, 160, 163, 169, 186, 189, 206, 208, 218, 221, 230, 238, 242, 248, 256, 260, 262, 275, 285, 297, 298, 305, 310, 318, 365, 678, 680, 682, 683, 723, 728, 730, 732, 856, 858, 859, 863, 1096, 1098, 1103, 1106, 1385, 1415, 1421, 1434, 1504, 1518, 1540, 1588], "ζ = 1/2": [61, 70, 73, 94, 119, 121, 127, 129, 145, 148, 156, 168, 169, 175, 183, 186, 194, 195, 208, 212, 216, 230, 236, 242, 250, 257, 262, 268, 272, 288, 291, 300, 304, 312, 317, 336, 678, 679, 682, 682, 722, 726, 730, 731, 856, 858, 860, 863, 1097, 1098, 1103, 1105, 1384, 1415, 1424, 1440, 1509, 1512, 1543, 1587]}, "(0, 0, ζ)": {"ζ = 0": [0, 0, 0, 92, 92, 106, 110, 122, 128, 130, 147, 155, 161, 165, 168, 196, 197, 199, 203, 213, 216, 225, 233, 240, 249, 259, 261, 265, 284, 284, 292, 302, 306, 306, 321, 383, 678, 681, 682, 683, 723, 730, 731, 732, 857, 858, 858, 862, 1096, 1098, 1103, 1106, 1394, 1413, 1425, 1425, 1515, 1521, 1538, 1566], "ζ = 1/4*": [35, 42, 81, 96, 102, 111, 112, 127, 133, 139, 156, 163, 165, 168, 178, 187, 193, 200, 205, 207, 217, 225, 235, 237, 251, 259, 262, 266, 275, 286, 295, 295, 305, 307, 321, 366, 678, 680, 682, 683, 723, 728, 730, 732, 856, 857, 860, 862, 1096, 1098, 1103, 1106, 1393, 1413, 1429, 1431, 1514, 1525, 1533, 1567], "ζ = 1/2": [61, 70, 76, 85, 116, 120, 127, 132, 139, 150, 153, 166, 176, 178, 186, 191, 192, 200, 204, 210, 220, 223, 229, 244, 250, 253, 263, 266, 270, 279, 297, 297, 307, 317, 324, 333, 678, 680, 681, 682, 724, 725, 730, 731, 857, 857, 861, 861, 1096, 1098, 1104, 1105, 1391, 1413, 1433, 1437, 1517, 1525, 1531, 1568]}}, "density_of_states": {"bin_width_cm-1": 100, "percent_of_modes": [5, 24, 25, 6, 0, 0, 7, 7, 7, 0, 3, 3, 0, 2, 5, 6, 0]}, "mean_frequency_cm-1": 545, "mean_frequency_by_element_cm-1": {"Ca": 212, "C": 1015, "O": 498}, "debye_temperature_of_the_mean_frequency_K": 1045, "widest_gap_cm-1": 276, "branch_groups": [{"branches": 36, "range_cm-1": [0, 411], "kinetic_energy_percent": {"O": 60, "Ca": 33}}, {"branches": 4, "range_cm-1": [677, 684], "kinetic_energy_percent": {"O": 92}}, {"branches": 4, "range_cm-1": [720, 733], "kinetic_energy_percent": {"O": 91}}, {"branches": 4, "range_cm-1": [854, 871], "kinetic_energy_percent": {"C": 78, "O": 22}}, {"branches": 4, "range_cm-1": [1095, 1107], "kinetic_energy_percent": {"O": 99}}, {"branches": 4, "range_cm-1": [1383, 1448], "kinetic_energy_percent": {"C": 73, "O": 27}}, {"branches": 4, "range_cm-1": [1492, 1631], "kinetic_energy_percent": {"C": 71, "O": 29}}], "zero_point_energy_meV_per_atom": 101.3, "vibrational_free_energy_meV_per_atom": {"50 K": 101, "100 K": 100, "200 K": 91, "298 K": 76, "600 K": -1, "1000 K": -152}, "vibrational_entropy_J_per_K_mol_atoms": {"50 K": 1.0, "100 K": 4.5, "200 K": 11.9, "298 K": 17.6, "600 K": 30.5, "1000 K": 41.7}, "isochoric_heat_capacity_J_per_K_mol_atoms": {"50 K": 2.7, "100 K": 7.8, "200 K": 13.1, "298 K": 15.9, "600 K": 20.7, "1000 K": 23.0}, "isochoric_specific_heat_at_298_K_J_per_g_K": 0.795, "mean_on_site_force_constant_N_per_m": {"Ca": 125, "C": 907, "O": 392}, "rms_displacement_along_one_axis_at_298_K_Å": {"Ca": 0.089, "C": 0.086, "O": 0.112}, "rms_displacement_along_one_axis_at_0_K_Å": {"Ca": 0.049, "C": 0.052, "O": 0.065}, "rms_displacement_by_axis_at_298_K_Å": {"Ca": {"a": 0.087, "b": 0.085, "c": 0.089}, "C": {"a": 0.083, "b": 0.085, "c": 0.086}, "O": {"a": 0.108, "b": 0.108, "c": 0.109}}}, "measured": ["Measured on CaCO3 (calcite, R-3c): Debye temperature 494.5 K (single crystal, 298 K, from elastic constants, Hill average from single-crystal elastic constants, ultrasonic pulse).", "Measured on CaCO3 (calcite, R-3c): Debye temperature 498.6 K (single crystal, 298 K, from elastic constants, Hill average from single-crystal elastic constants, ultrasonic pulse).", "Measured on CaCO3 (R-3c): heat capacity 83.5 J/(mol K), or 16.7 J/(K·mol of atoms) (298.15 K, evaluated compilation).", "Measured on CaCO3 (R-3c): heat capacity 81.88 J/(mol K), or 16.38 J/(K·mol of atoms) (298 K).", "Measured on CaCO3 (phase not stated): heat capacity 81.25 J/(mol K) (298 K, polymorph not named, listed separately from calcite).", "Measured on CaCO3 (Pnma): highest zone-centre phonon 1575 cm⁻¹ (298 K, Raman spectroscopy).", "Measured on CaCO3 (limestone (calcite), R-3c): standard entropy 92.9 J/(mol K) (298.15 K).", "Measured on CaCO3 (calcite, R-3c): standard entropy 92.9 J/(mol K)."], "structure": {"cell": {"a": 6.211, "b": 6.416, "c": 6.429, "alpha": 94.12, "beta": 105.74, "gamma": 106.44}, "sites": [["Ca", "2i", 0.0409, 0.2642, 0.3273], ["Ca", "2i", 0.4521, 0.8081, 0.222], ["C", "2i", 0.0105, 0.2408, 0.7767], ["C", "2i", 0.4795, 0.2691, 0.2649], ["O", "2i", 0.0431, 0.7717, 0.0467], ["O", "2i", 0.0837, 0.6494, 0.3629], ["O", "2i", 0.1422, 0.1372, 0.7227], ["O", "2i", 0.3802, 0.1372, 0.3802], ["O", "2i", 0.389, 0.7958, 0.8329], ["O", "2i", 0.438, 0.45, 0.2477]], "relaxed_in": "r²SCAN", "starting_structure": "a calculated one from the Materials Project"}, "ground_state": {"method": "r²SCAN", "program": "dft", "energy_above_hull_meV_per_atom": 0, "magnetic_order": "none"}, "notes_on_the_results": {"notes": ["The zone's boundary is listed only where a wave doubles the cell. The softest mode there has 46% of its kinetic energy on Ca, 44% on O and 11% on C."]}, "run_times": {"this_property": ["r²SCAN single point, 61 runs (20 atoms, 4×4×4 k-mesh): 28 to 52 s each on 4 vCPUs (Intel Xeon), summing to 43 min.", "r²SCAN single point, 210 runs (40 atoms, 32 k-points): 11 to 52 s each on 16 vCPUs, summing to 81 min.", "r²SCAN DFPT permittivity and Born charges with their ground state (20 atoms, 48 k-points, further k-points of its own for the field's response): 15 s on 16 vCPUs (Intel Xeon).", "phonopy, phonon spectrum and thermal properties from given force constants (20 atoms): 10 s on 4 vCPUs (AMD EPYC).", "phonopy, phonon density of states from given force constants (20 atoms): 11 s on 4 vCPUs (Intel Xeon).", "phonopy, phonon dispersion from given force constants (20 atoms): 2 s on 4 vCPUs (AMD EPYC).", "Together these used 25 vCPU-hours."]}}